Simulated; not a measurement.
{"series": "Ions by the loss of H from BH₃₋ₙ(NMe2)ₙ, in the gas", "what_changes": "the number of H ligands that NMe2 replaces, n", "about": "These values are gathered from the members' own records, and the series may have further members that aren't given here. A pair of members is compared in the methods that have both. The methods disagree on it if two put it in opposite orders, each by more than any stated margin, and it's otherwise too close to tell if one is within that margin. Signs are counted likewise. A percentage is null where the mean size is within the margin. Agreement between methods doesn't show that they're right.", "quantities": [{"quantity": "the threshold at 0 K of dissociative attachment, with the electron on what is lost, in eV", "methods_and_checks": ["A threshold is the least energy that an electron has to bring for the parts at rest, with no barrier or resonance calculated, and a negative one means that the step gives out energy. Single points in PySCF, in a triple-zeta basis with diffuse functions (quadruple zeta for CCSD(T)), on ωB97X-D3(BJ) structures, with a shared spin–orbit shift and, unless the value is vertical, zero-point energy. A member may never have been made. Each ion has the lowest form that any start reached. Other isomers weren't searched for, and may lie lower. Thresholds of attachment aren't checked against measurements."], "members": [{"member": "e⁻ + BH3 → BH2 + H⁻", "ωB97M-V": 3.76, "PBE0-D3(BJ)": 3.73, "r²SCAN-D4": 3.6, "B2GP-PLYP-D3(BJ)": 3.9, "CCSD(T)": 3.75}, {"member": "e⁻ + BH2(NMe2) → BH(NMe2) + H⁻", "ωB97M-V": 3.82, "PBE0-D3(BJ)": 3.76, "r²SCAN-D4": 3.62, "B2GP-PLYP-D3(BJ)": 3.95, "CCSD(T)": 3.81}, {"member": "e⁻ + BH(NMe2)2 → B(NMe2)2 + H⁻", "ωB97M-V": 3.8, "PBE0-D3(BJ)": 3.73, "r²SCAN-D4": 3.59, "B2GP-PLYP-D3(BJ)": 3.92, "CCSD(T)": 3.78}], "agreement": {"margin": 0.05, "all methods": {"on_each_member's_sign": {"agree": 3, "disagree": 0}, "on_each_pair's_order": {"agree": 0, "disagree": 0, "too_close_to_tell": 3}}, "PBE0-D3(BJ) against ωB97M-V": {"on_each_member's_sign": {"agree": 3, "disagree": 0}, "on_each_pair's_order": {"agree": 0, "disagree": 0, "too_close_to_tell": 3}, "mean_difference": -0.0533, "mean_absolute_difference_as_percent_of_the_mean_size": 1.4, "mean_absolute_difference_in_changes_between_members_as_percent_of_their_mean_size": null}, "r²SCAN-D4 against ωB97M-V": {"on_each_member's_sign": {"agree": 3, "disagree": 0}, "on_each_pair's_order": {"agree": 0, "disagree": 0, "too_close_to_tell": 3}, "mean_difference": -0.19, "mean_absolute_difference_as_percent_of_the_mean_size": 5.0, "mean_absolute_difference_in_changes_between_members_as_percent_of_their_mean_size": null}, "B2GP-PLYP-D3(BJ) against ωB97M-V": {"on_each_member's_sign": {"agree": 3, "disagree": 0}, "on_each_pair's_order": {"agree": 0, "disagree": 0, "too_close_to_tell": 3}, "mean_difference": 0.13, "mean_absolute_difference_as_percent_of_the_mean_size": 3.4, "mean_absolute_difference_in_changes_between_members_as_percent_of_their_mean_size": null}, "CCSD(T) against ωB97M-V": {"on_each_member's_sign": {"agree": 3, "disagree": 0}, "on_each_pair's_order": {"agree": 1, "disagree": 0, "too_close_to_tell": 2}, "mean_difference": -0.0133, "mean_absolute_difference_as_percent_of_the_mean_size": 0.4, "mean_absolute_difference_in_changes_between_members_as_percent_of_their_mean_size": null}}}, {"quantity": "the threshold at 0 K of dissociative ionisation, in eV", "methods_and_checks": ["A threshold is the least energy that an electron has to bring for the parts at rest, with no barrier or resonance calculated, and a negative one means that the step gives out energy. Single points in PySCF, in a triple-zeta basis with diffuse functions (quadruple zeta for CCSD(T)), on ωB97X-D3(BJ) structures, with a shared spin–orbit shift and, unless the value is vertical, zero-point energy. A member may never have been made. Each ion has the lowest form that any start reached. Other isomers weren't searched for, and may lie lower. The check that follows covers only the members that are marked as within it. On 16 measured thresholds of dissociative ionisation (of halomethanes, three hydrides and three carbonyls), ωB97M-V is off by a mean of 0.25 eV (2.1%), which passes the limit of 3% that was set beforehand, as do its trends."], "members": [{"member": "e⁻ + BH3 → BH2⁺ + H + 2 e⁻", "ωB97M-V": 12.68, "PBE0-D3(BJ)": 12.74, "r²SCAN-D4": 12.83, "B2GP-PLYP-D3(BJ)": 12.61, "CCSD(T)": 12.69}, {"member": "e⁻ + BH2(NMe2) → BH(NMe2)⁺ + H + 2 e⁻", "ωB97M-V": 10.83, "PBE0-D3(BJ)": 10.83, "r²SCAN-D4": 10.85, "B2GP-PLYP-D3(BJ)": 10.76, "CCSD(T)": 10.9}, {"member": "e⁻ + BH(NMe2)2 → B(NMe2)2⁺ + H + 2 e⁻", "ωB97M-V": 9.38, "PBE0-D3(BJ)": 9.32, "r²SCAN-D4": 9.36, "B2GP-PLYP-D3(BJ)": 9.28, "CCSD(T)": 9.44}], "agreement": {"margin": 0.05, "all methods": {"on_each_member's_sign": {"agree": 3, "disagree": 0}, "on_each_pair's_order": {"agree": 3, "disagree": 0}}, "PBE0-D3(BJ) against ωB97M-V": {"on_each_member's_sign": {"agree": 3, "disagree": 0}, "on_each_pair's_order": {"agree": 3, "disagree": 0}, "mean_difference": 0.0, "mean_absolute_difference_as_percent_of_the_mean_size": 0.4, "mean_absolute_difference_in_changes_between_members_as_percent_of_their_mean_size": 3.6}, "r²SCAN-D4 against ωB97M-V": {"on_each_member's_sign": {"agree": 3, "disagree": 0}, "on_each_pair's_order": {"agree": 3, "disagree": 0}, "mean_difference": 0.05, "mean_absolute_difference_as_percent_of_the_mean_size": 0.6, "mean_absolute_difference_in_changes_between_members_as_percent_of_their_mean_size": 5.2}, "B2GP-PLYP-D3(BJ) against ωB97M-V": {"on_each_member's_sign": {"agree": 3, "disagree": 0}, "on_each_pair's_order": {"agree": 3, "disagree": 0}, "mean_difference": -0.08, "mean_absolute_difference_as_percent_of_the_mean_size": 0.7, "mean_absolute_difference_in_changes_between_members_as_percent_of_their_mean_size": 0.9}, "CCSD(T) against ωB97M-V": {"on_each_member's_sign": {"agree": 3, "disagree": 0}, "on_each_pair's_order": {"agree": 3, "disagree": 0}, "mean_difference": 0.0467, "mean_absolute_difference_as_percent_of_the_mean_size": 0.4, "mean_absolute_difference_in_changes_between_members_as_percent_of_their_mean_size": 1.8}}}, {"quantity": "the threshold at 0 K of dissociative attachment, with the electron on what remains, in eV", "methods_and_checks": ["A threshold is the least energy that an electron has to bring for the parts at rest, with no barrier or resonance calculated, and a negative one means that the step gives out energy. Single points in PySCF, in a triple-zeta basis with diffuse functions (quadruple zeta for CCSD(T)), on ωB97X-D3(BJ) structures, with a shared spin–orbit shift and, unless the value is vertical, zero-point energy. A member may never have been made. Each ion has the lowest form that any start reached. Other isomers weren't searched for, and may lie lower. Thresholds of attachment aren't checked against measurements."], "members": [{"member": "e⁻ + BH3 → BH2⁻ + H", "note": "The singlet of BH2⁻ lies too close to its triplet to be sure of its spin.", "ωB97M-V": 4.25, "PBE0-D3(BJ)": 3.91, "r²SCAN-D4": 3.8, "B2GP-PLYP-D3(BJ)": 4.26, "CCSD(T)": 4.22}, {"member": "e⁻ + BH2(NMe2) → BH(NMe2)⁻ + H", "ωB97M-V": 4.62, "PBE0-D3(BJ)": 4.56, "r²SCAN-D4": 4.55, "B2GP-PLYP-D3(BJ)": 4.67, "CCSD(T)": 4.57}, {"member": "e⁻ + BH(NMe2)2 → B(NMe2)2⁻ + H", "ωB97M-V": 4.58, "PBE0-D3(BJ)": 4.54, "r²SCAN-D4": 4.5, "B2GP-PLYP-D3(BJ)": 4.6, "CCSD(T)": 4.5}], "agreement": {"margin": 0.05, "all methods": {"on_each_member's_sign": {"agree": 3, "disagree": 0}, "on_each_pair's_order": {"agree": 2, "disagree": 0, "too_close_to_tell": 1}}, "PBE0-D3(BJ) against ωB97M-V": {"on_each_member's_sign": {"agree": 3, "disagree": 0}, "on_each_pair's_order": {"agree": 2, "disagree": 0, "too_close_to_tell": 1}, "mean_difference": -0.147, "mean_absolute_difference_as_percent_of_the_mean_size": 3.3, "mean_absolute_difference_in_changes_between_members_as_percent_of_their_mean_size": 81.1}, "r²SCAN-D4 against ωB97M-V": {"on_each_member's_sign": {"agree": 3, "disagree": 0}, "on_each_pair's_order": {"agree": 2, "disagree": 0, "too_close_to_tell": 1}, "mean_difference": -0.2, "mean_absolute_difference_as_percent_of_the_mean_size": 4.5, "mean_absolute_difference_in_changes_between_members_as_percent_of_their_mean_size": 102.7}, "B2GP-PLYP-D3(BJ) against ωB97M-V": {"on_each_member's_sign": {"agree": 3, "disagree": 0}, "on_each_pair's_order": {"agree": 2, "disagree": 0, "too_close_to_tell": 1}, "mean_difference": 0.0267, "mean_absolute_difference_as_percent_of_the_mean_size": 0.6, "mean_absolute_difference_in_changes_between_members_as_percent_of_their_mean_size": 10.8}, "CCSD(T) against ωB97M-V": {"on_each_member's_sign": {"agree": 3, "disagree": 0}, "on_each_pair's_order": {"agree": 2, "disagree": 0, "too_close_to_tell": 1}, "mean_difference": -0.0533, "mean_absolute_difference_as_percent_of_the_mean_size": 1.2, "mean_absolute_difference_in_changes_between_members_as_percent_of_their_mean_size": 13.5}}}]}